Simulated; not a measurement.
{"material": "amorphous La₂Si₂O₇ on GaN", "family": "amorphous insulators on GaN and silicon carbide", "design": {"channel": "GaN", "host": "Si", "guest": "La", "share": 0.5, "nitrogen": 0}, "what": "one periodic stack of amorphous La₂Si₂O₇ and GaN(0001), with two interfaces", "formula": "Ga120La20H18N120O79Si20", "method": "Quenched from the melt with the learned potential PET-MAD, and partly relaxed in r²SCAN with the channel's inner planes held. The barriers use this stack's line-up, HSE06 edges for the channel, and dielectric-dependent PBE0 edges for the vibrating glass. The channel is two mirrored halves, whose backs are capped with hydrogen and face each other across a gap.", "check_against_measurements": {"summary": "Barriers for holes were compared with 18 photoemission values from three groups, mostly of simple oxides on GaN. A change of insulator within one group's values was 0.63 eV off, against 1.03 eV for predicting no change, but among the metal oxides alone it was hardly better than predicting no change. Barriers for electrons failed the same check (1.6 eV off, no better than no change), and oxynitrides, the interface's own dipole and the other properties are unchecked.", "properties": {"barrier for holes": {"bar": "missed, with an error in a change of 0.63 eV, where 0.5 was allowed and predicting no change gives 1.03", "least_change_taken_as_resolved": "0.65 eV"}}, "failed": {"barrier for electrons": "an error in a change of 1.63 eV, against a bar of 0.50 and 1.60 for predicting no change"}}, "known_limit": "Against 12 measured cases on GaN and SiC, ten of this method's conduction edges were within about 0.8 eV, as often high as low. MgO's was about 3 eV too low, and that of an oxide of Al and Ti 1.5 eV too high. So a change in the barrier for electrons between insulators was no better than predicting none.", "caveats": ["By our own rule, a cell is partly crystallised if its cations' strongest Bragg peak is over half a perfect crystal's. Glassy ones have 0.15 to 0.4 of it, and some lie between.", "The hybrid's gaps of these glasses can miss those of real films by about 2 eV either way. Silica's is 9.9 eV against a measured 8.9 (Afanas'ev and Stesmans, 2000), and MgO's barriers on GaN are 2.3 eV for holes and 0.1 for electrons, against a measured 1.2 and 2.8 (Supardan and colleagues, 2019)."], "against_photoemission": "This very pair wasn't compared. In the check's La₂O₃ on GaN, the barrier for holes is 0.97 eV below one group's measured value. In the check's SiO₂ on GaN, the barrier for holes is within 0.1 eV of the median of 2 series of measurements (whose values span 1.2 eV). This design may miss by another amount.", "quench_ps": 13.8, "partly_crystallised": false, "strongest_bragg_peak_of_the_cations": 0.276, "barriers_ev": {"electrons": 2.72, "holes": 0.876}, "r2scan_gap_at_one_k_point_ev": 2.273, "largest_force_left_ev_angstrom": 0.154, "structure_from_learned_potential": {"lattice_angstrom": [[9.567, 5.524, 0.0], [-9.567, 5.524, 0.0], [0.0, 0.0, 47.485]], "sites_fractional": [["Ga", 0.0028, 0.4979, 0.5886], ["Ga", 0.1668, 0.8334, 0.5883], ["Ga", 0.998, 0.9954, 0.5879], ["Ga", 0.1672, 0.3282, 0.5924], ["Ga", 0.3304, 0.665, 0.5888], ["Ga", 0.3342, 0.164, 0.5884], ["Ga", 0.5007, 0.4972, 0.5909], ["Ga", 0.6592, 0.8257, 0.5919], ["Ga", 0.499, 0.9971, 0.5907], ["Ga", 0.6673, 0.3321, 0.5879], ["Ga", 0.8362, 0.6641, 0.5942], ["Ga", 0.8375, 0.1621, 0.5925], ["N", 0.1672, 0.6659, 0.5758], ["N", 0.3349, 0.9973, 0.5764], ["N", 0.1672, 0.1644, 0.5764], ["N", 0.332, 0.4979, 0.5789], ["N", 0.4968, 0.8302, 0.5766], ["N", 0.5007, 0.3326, 0.5753], ["N", 0.6691, 0.664, 0.5789], ["N", 0.8265, 0.9921, 0.5775], ["N", 0.6697, 0.163, 0.5786], ["N", 0.8359, 0.4997, 0.5774], ["N", 0.9978, 0.8285, 0.5768], ["N", 0.0015, 0.3297, 0.5776], ["Ga", 0.167, 0.6667, 0.5351], ["Ga", 0.334, 0.9998, 0.5355], ["Ga", 0.167, 0.167, 0.5357], ["Ga", 0.333, 0.499, 0.5365], ["Ga", 0.5001, 0.8332, 0.5358], ["Ga", 0.5, 0.3337, 0.5352], ["Ga", 0.6677, 0.6666, 0.5371], ["Ga", 0.8315, 0.9988, 0.5363], ["Ga", 0.6675, 0.1658, 0.5365], ["Ga", 0.8339, 0.5012, 0.5361], ["Ga", 0.9988, 0.8319, 0.5359], ["Ga", 0.0002, 0.3322, 0.5364], ["N", 0.0, 0.5, 0.5227], ["N", 0.1667, 0.8333, 0.5227], ["N", 0.0, 0.0, 0.5227], ["N", 0.1667, 0.3333, 0.5227], ["N", 0.3333, 0.6667, 0.5227], ["N", 0.3333, 0.1667, 0.5227], ["N", 0.5, 0.5, 0.5227], ["N", 0.6667, 0.8333, 0.5227], ["N", 0.5, 0.0, 0.5227], ["N", 0.6667, 0.3333, 0.5227], ["N", 0.8333, 0.6667, 0.5227], ["N", 0.8333, 0.1667, 0.5227], ["Ga", 0.0, 0.5, 0.4815], ["Ga", 0.1667, 0.8333, 0.4815], ["Ga", 0.0, 0.0, 0.4815], ["Ga", 0.1667, 0.3333, 0.4815], ["Ga", 0.3333, 0.6667, 0.4815], ["Ga", 0.3333, 0.1667, 0.4815], ["Ga", 0.5, 0.5, 0.4815], ["Ga", 0.6667, 0.8333, 0.4815], ["Ga", 0.5, 0.0, 0.4815], ["Ga", 0.6667, 0.3333, 0.4815], ["Ga", 0.8333, 0.6667, 0.4815], ["Ga", 0.8333, 0.1667, 0.4815], ["N", 0.1667, 0.6667, 0.468], ["N", 0.3333, 1.0, 0.468], ["N", 0.1667, 0.1667, 0.468], ["N", 0.3333, 0.5, 0.468], ["N", 0.5, 0.8333, 0.468], ["N", 0.5, 0.3333, 0.468], ["N", 0.6667, 0.6667, 0.468], ["N", 0.8333, 1.0, 0.468], ["N", 0.6667, 0.1667, 0.468], ["N", 0.8333, 0.5, 0.468], ["N", 0.0, 0.8333, 0.468], ["N", 1.0, 0.3333, 0.468], ["Ga", 0.1667, 0.6667, 0.4268], ["Ga", 0.3333, 1.0, 0.4268], ["Ga", 0.1667, 0.1667, 0.4268], ["Ga", 0.3333, 0.5, 0.4268], ["Ga", 0.5, 0.8333, 0.4268], ["Ga", 0.5, 0.3333, 0.4268], ["Ga", 0.6667, 0.6667, 0.4268], ["Ga", 0.8333, 1.0, 0.4268], ["Ga", 0.6667, 0.1667, 0.4268], ["Ga", 0.8333, 0.5, 0.4268], ["Ga", 0.0, 0.8333, 0.4268], ["Ga", 1.0, 0.3333, 0.4268], ["N", 0.0, 0.5, 0.4133], ["N", 0.1667, 0.8333, 0.4133], ["N", 0.0, 0.0, 0.4133], ["N", 0.1667, 0.3333, 0.4133], ["N", 0.3333, 0.6667, 0.4133], ["N", 0.3333, 0.1667, 0.4133], ["N", 0.5, 0.5, 0.4133], ["N", 0.6667, 0.8333, 0.4133], ["N", 0.5, 0.0, 0.4133], ["N", 0.6667, 0.3333, 0.4133], ["N", 0.8333, 0.6667, 0.4133], ["N", 0.8333, 0.1667, 0.4133], ["Ga", 0.0, 0.5, 0.3721], ["Ga", 0.1667, 0.8333, 0.3721], ["Ga", 0.0, 0.0, 0.3721], ["Ga", 0.1667, 0.3333, 0.3721], ["Ga", 0.3333, 0.6667, 0.3721], ["Ga", 0.3333, 0.1667, 0.3721], ["Ga", 0.5, 0.5, 0.3721], ["Ga", 0.6667, 0.8333, 0.3721], ["Ga", 0.5, 0.0, 0.3721], ["Ga", 0.6667, 0.3333, 0.3721], ["Ga", 0.8333, 0.6667, 0.3721], ["Ga", 0.8333, 0.1667, 0.3721], ["N", 0.1667, 0.6667, 0.3586], ["N", 0.3333, 1.0, 0.3586], ["N", 0.1667, 0.1667, 0.3586], ["N", 0.3333, 0.5, 0.3586], ["N", 0.5, 0.8333, 0.3586], ["N", 0.5, 0.3333, 0.3586], ["N", 0.6667, 0.6667, 0.3586], ["N", 0.8333, 1.0, 0.3586], ["N", 0.6667, 0.1667, 0.3586], ["N", 0.8333, 0.5, 0.3586], ["N", 0.0, 0.8333, 0.3586], ["N", 1.0, 0.3333, 0.3586], ["H", 0.3333, 1.0, 0.3371], ["H", 0.1667, 0.1667, 0.3371], ["H", 0.3333, 0.5, 0.3371], ["H", 0.5, 0.8333, 0.3371], ["H", 0.6667, 0.6667, 0.3371], ["H", 0.6667, 0.1667, 0.3371], ["H", 0.8333, 0.5, 0.3371], ["H", 0.0, 0.8333, 0.3371], ["H", 1.0, 0.3333, 0.3371], ["Ga", 0.004, 0.5032, 0.0015], ["Ga", 0.1719, 0.8324, 0.9992], ["Ga", 0.0085, 0.0024, 0.9991], ["Ga", 0.1688, 0.3326, 0.9981], ["Ga", 0.338, 0.6653, 0.002], ["Ga", 0.339, 0.1695, 0.9988], ["Ga", 0.5065, 0.4982, 0.002], ["Ga", 0.6693, 0.8335, 0.0012], ["Ga", 0.4993, 0.9983, 0.0004], ["Ga", 0.6701, 0.3326, 0.0007], ["Ga", 0.8375, 0.6681, 0.0011], ["Ga", 0.8291, 0.1601, 0.0024], ["N", 0.1711, 0.6672, 0.0146], ["N", 0.3342, 0.9992, 0.013], ["N", 0.1714, 0.1695, 0.0128], ["N", 0.3369, 0.4968, 0.0131], ["N", 0.5026, 0.8335, 0.0141], ["N", 0.5048, 0.3326, 0.0145], ["N", 0.67, 0.6687, 0.0141], ["N", 0.8394, 0.9983, 0.0136], ["N", 0.665, 0.1651, 0.0141], ["N", 0.8371, 0.5007, 0.0142], ["N", 0.0057, 0.8338, 0.0126], ["N", 0.9993, 0.331, 0.0123], ["Ga", 0.1672, 0.6674, 0.0553], ["Ga", 0.3333, 1.0, 0.0544], ["Ga", 0.1676, 0.1673, 0.0541], ["Ga", 0.3334, 0.4989, 0.0547], ["Ga", 0.5004, 0.8337, 0.0551], ["Ga", 0.5002, 0.3325, 0.0551], ["Ga", 0.6671, 0.667, 0.0552], ["Ga", 0.8347, 0.9994, 0.0549], ["Ga", 0.6659, 0.1667, 0.0552], ["Ga", 0.8336, 0.5, 0.0551], ["Ga", 0.0013, 0.8337, 0.0543], ["Ga", 0.0006, 0.3333, 0.0545], ["N", 0.0, 0.5, 0.0682], ["N", 0.1667, 0.8333, 0.0682], ["N", 0.0, 0.0, 0.0682], ["N", 0.1667, 0.3333, 0.0682], ["N", 0.3333, 0.6667, 0.0682], ["N", 0.3333, 0.1667, 0.0682], ["N", 0.5, 0.5, 0.0682], ["N", 0.6667, 0.8333, 0.0682], ["N", 0.5, 0.0, 0.0682], ["N", 0.6667, 0.3333, 0.0682], ["N", 0.8333, 0.6667, 0.0682], ["N", 0.8333, 0.1667, 0.0682], ["Ga", 0.0, 0.5, 0.1094], ["Ga", 0.1667, 0.8333, 0.1094], ["Ga", 0.0, 0.0, 0.1094], ["Ga", 0.1667, 0.3333, 0.1094], ["Ga", 0.3333, 0.6667, 0.1094], ["Ga", 0.3333, 0.1667, 0.1094], ["Ga", 0.5, 0.5, 0.1094], ["Ga", 0.6667, 0.8333, 0.1094], ["Ga", 0.5, 0.0, 0.1094], ["Ga", 0.6667, 0.3333, 0.1094], ["Ga", 0.8333, 0.6667, 0.1094], ["Ga", 0.8333, 0.1667, 0.1094], ["N", 0.1667, 0.6667, 0.1229], ["N", 0.3333, 1.0, 0.1229], ["N", 0.1667, 0.1667, 0.1229], ["N", 0.3333, 0.5, 0.1229], ["N", 0.5, 0.8333, 0.1229], ["N", 0.5, 0.3333, 0.1229], ["N", 0.6667, 0.6667, 0.1229], ["N", 0.8333, 1.0, 0.1229], ["N", 0.6667, 0.1667, 0.1229], ["N", 0.8333, 0.5, 0.1229], ["N", 0.0, 0.8333, 0.1229], ["N", 1.0, 0.3333, 0.1229], ["Ga", 0.1667, 0.6667, 0.1641], ["Ga", 0.3333, 1.0, 0.1641], ["Ga", 0.1667, 0.1667, 0.1641], ["Ga", 0.3333, 0.5, 0.1641], ["Ga", 0.5, 0.8333, 0.1641], ["Ga", 0.5, 0.3333, 0.1641], ["Ga", 0.6667, 0.6667, 0.1641], ["Ga", 0.8333, 1.0, 0.1641], ["Ga", 0.6667, 0.1667, 0.1641], ["Ga", 0.8333, 0.5, 0.1641], ["Ga", 0.0, 0.8333, 0.1641], ["Ga", 1.0, 0.3333, 0.1641], ["N", 0.0, 0.5, 0.1776], ["N", 0.1667, 0.8333, 0.1776], ["N", 0.0, 0.0, 0.1776], ["N", 0.1667, 0.3333, 0.1776], ["N", 0.3333, 0.6667, 0.1776], ["N", 0.3333, 0.1667, 0.1776], ["N", 0.5, 0.5, 0.1776], ["N", 0.6667, 0.8333, 0.1776], ["N", 0.5, 0.0, 0.1776], ["N", 0.6667, 0.3333, 0.1776], ["N", 0.8333, 0.6667, 0.1776], ["N", 0.8333, 0.1667, 0.1776], ["Ga", 0.0, 0.5, 0.2188], ["Ga", 0.1667, 0.8333, 0.2188], ["Ga", 0.0, 0.0, 0.2188], ["Ga", 0.1667, 0.3333, 0.2188], ["Ga", 0.3333, 0.6667, 0.2188], ["Ga", 0.3333, 0.1667, 0.2188], ["Ga", 0.5, 0.5, 0.2188], ["Ga", 0.6667, 0.8333, 0.2188], ["Ga", 0.5, 0.0, 0.2188], ["Ga", 0.6667, 0.3333, 0.2188], ["Ga", 0.8333, 0.6667, 0.2188], ["Ga", 0.8333, 0.1667, 0.2188], ["N", 0.1667, 0.6667, 0.2323], ["N", 0.3333, 1.0, 0.2323], ["N", 0.1667, 0.1667, 0.2323], ["N", 0.3333, 0.5, 0.2323], ["N", 0.5, 0.8333, 0.2323], ["N", 0.5, 0.3333, 0.2323], ["N", 0.6667, 0.6667, 0.2323], ["N", 0.8333, 1.0, 0.2323], ["N", 0.6667, 0.1667, 0.2323], ["N", 0.8333, 0.5, 0.2323], ["N", 0.0, 0.8333, 0.2323], ["N", 1.0, 0.3333, 0.2323], ["H", 0.3333, 1.0, 0.2537], ["H", 0.1667, 0.1667, 0.2537], ["H", 0.3333, 0.5, 0.2537], ["H", 0.5, 0.8333, 0.2537], ["H", 0.6667, 0.6667, 0.2537], ["H", 0.6667, 0.1667, 0.2537], ["H", 0.8333, 0.5, 0.2537], ["H", 0.0, 0.8333, 0.2537], ["H", 1.0, 0.3333, 0.2537], ["O", 0.5176, 0.9914, 0.961], ["O", 0.8109, 0.649, 0.9625], ["O", 0.8766, 0.1565, 0.6302], ["Si", 0.3291, 0.4528, 0.7849], ["La", 0.964, 0.3058, 0.936], ["Si", 0.2074, 0.2083, 0.8826], ["O", 0.8647, 0.1115, 0.7732], ["O", 0.9179, 0.3841, 0.7136], ["Si", 0.2283, 0.9783, 0.7127], ["O", 0.0888, 0.6705, 0.6717], ["O", 0.2881, 0.379, 0.8834], ["O", 0.5793, 0.6589, 0.7191], ["La", 0.0716, 0.0639, 0.766], ["La", 0.9702, 0.6567, 0.7418], ["O", 0.7486, 0.4709, 0.8092], ["O", 0.6028, 0.8966, 0.753], ["O", 0.652, 0.3403, 0.6269], ["Si", 0.7669, 0.0002, 0.7474], ["O", 0.0167, 0.3826, 0.762], ["O", 0.469, 0.4318, 0.7833], ["O", 0.2815, 0.0712, 0.7856], ["O", 0.5299, 0.6586, 0.9053], ["O", 0.7699, 0.2767, 0.7857], ["O", 0.5508, 0.1762, 0.8932], ["La", 0.4036, 0.7376, 0.724], ["O", 0.3741, 0.5929, 0.7666], ["O", 0.8205, 0.6135, 0.8562], ["La", 0.3664, 0.4807, 0.9301], ["La", 0.0035, 0.8554, 0.663], ["La", 0.6338, 0.6923, 0.7712], ["O", 0.4833, 0.453, 0.6286], ["O", 0.5902, 0.7842, 0.6288], ["O", 0.6359, 0.2119, 0.7261], ["Si", 0.6836, 0.4983, 0.9513], ["O", 0.0189, 0.898, 0.9102], ["O", 0.7889, 0.1315, 0.9635], ["La", 0.811, 0.0677, 0.8733], ["Si", 0.1517, 0.6765, 0.641], ["La", 0.2741, 0.2777, 0.6894], ["O", 0.7234, 0.2542, 0.8428], ["O", 0.7898, 0.8496, 0.8743], ["O", 0.0323, 0.998, 0.9611], ["Si", 0.6562, 0.9893, 0.9491], ["Si", 0.4781, 0.8179, 0.6427], ["La", 0.3812, 0.0558, 0.9273], ["O", 0.7244, 0.567, 0.7475], ["O", 0.298, 0.6483, 0.8679], ["O", 0.256, 0.1225, 0.7291], ["O", 0.0372, 0.5304, 0.9623], ["O", 0.3496, 0.9406, 0.719], ["O", 0.4989, 0.2988, 0.6706], ["O", 0.1912, 0.6296, 0.9179], ["O", 0.4692, 0.8327, 0.6762], ["Si", 0.4997, 0.3213, 0.6373], ["Si", 0.0114, 0.148, 0.6414], ["O", 0.5285, 0.2123, 0.8076], ["O", 0.0606, 0.643, 0.8726], ["Si", 0.6957, 0.3035, 0.8129], ["O", 0.7374, 0.225, 0.6772], ["O", 0.7659, 0.5836, 0.6947], ["O", 0.8015, 0.104, 0.7204], ["O", 0.3115, 0.6912, 0.632], ["Si", 0.1745, 0.9218, 0.8017], ["Si", 0.7009, 0.5514, 0.8323], ["O", 0.5609, 0.4307, 0.8478], ["La", 0.742, 0.3929, 0.8837], ["Si", 0.2137, 0.7064, 0.8862], ["Si", 0.7721, 0.2285, 0.7103], ["La", 0.8343, 0.4697, 0.6618], ["O", 0.1998, 0.8106, 0.9602], ["O", 0.3677, 0.1772, 0.9616], ["O", 0.6632, 0.9857, 0.9158], ["O", 0.0647, 0.8603, 0.716], ["O", 0.9222, 0.3226, 0.8898], ["Si", 0.0729, 0.433, 0.7297], ["Si", 0.6383, 0.5498, 0.7171], ["O", 0.4978, 0.3956, 0.719], ["O", 0.1533, 0.2896, 0.6307], ["O", 0.6655, 0.8557, 0.9622], ["O", 0.8588, 0.6656, 0.6326], ["La", 0.017, 0.8379, 0.8616], ["O", 0.3196, 0.6496, 0.963], ["O", 0.2859, 0.1368, 0.8666], ["O", 0.1641, 0.818, 0.6272], ["O", 0.6864, 0.5164, 0.9178], ["O", 0.0905, 0.8088, 0.7765], ["O", 0.9372, 0.0833, 0.9194], ["O", 0.2015, 0.1624, 0.9162], ["O", 0.0365, 0.5266, 0.6271], ["La", 0.7551, 0.78, 0.9208], ["O", 0.8406, 0.9048, 0.7477], ["O", 0.5393, 0.4966, 0.9628], ["O", 0.2948, 0.8744, 0.8896], ["O", 0.496, 0.9653, 0.6297], ["O", 0.1665, 0.3783, 0.7153], ["La", 0.4882, 0.2476, 0.7555], ["O", 0.3113, 0.4702, 0.819], ["Si", 0.0483, 0.0354, 0.9282], ["La", 0.4893, 0.0762, 0.6748], ["La", 0.352, 0.2655, 0.8241], ["O", 0.6767, 0.6713, 0.8186], ["O", 0.376, 0.1711, 0.6259], ["La", 0.4614, 0.0272, 0.8531], ["O", 0.2063, 0.2937, 0.7776], ["O", 0.1624, 0.3416, 0.9592], ["O", 0.0368, 0.119, 0.6736], ["O", 0.6942, 0.3647, 0.9618], ["O", 0.2458, 0.0271, 0.6795], ["O", 0.5903, 0.9235, 0.8504], ["O", 0.0579, 0.9601, 0.8143], ["La", 0.5318, 0.6963, 0.858], ["La", 0.1141, 0.42, 0.8531], ["O", 0.0664, 0.1699, 0.8651], ["Si", 0.1867, 0.6624, 0.9514], ["Si", 0.9141, 0.2696, 0.7852], ["O", 0.1491, 0.6022, 0.7301], ["O", 0.2408, 0.883, 0.8277], ["O", 0.9821, 0.294, 0.8155], ["O", 0.0015, 0.005, 0.6266]]}, "structure_after_r2scan": {"lattice_angstrom": [[9.567, 5.524, 0.0], [-9.567, 5.524, 0.0], [0.0, 0.0, 47.485]], "sites_fractional": [["Ga", 0.9999, 0.4982, 0.589], ["Ga", 0.1646, 0.8346, 0.5885], ["Ga", 0.9955, 0.9963, 0.5882], ["Ga", 0.1647, 0.3285, 0.5928], ["Ga", 0.3272, 0.6656, 0.5894], ["Ga", 0.3323, 0.1645, 0.5887], ["Ga", 0.4974, 0.4982, 0.5907], ["Ga", 0.6555, 0.826, 0.5923], ["Ga", 0.4968, 0.9976, 0.5904], ["Ga", 0.6646, 0.3336, 0.5883], ["Ga", 0.8338, 0.6656, 0.5944], ["Ga", 0.8345, 0.163, 0.5926], ["N", 0.1647, 0.6666, 0.5759], ["N", 0.3329, 0.9984, 0.5763], ["N", 0.1654, 0.1651, 0.5767], ["N", 0.3286, 0.4986, 0.5788], ["N", 0.4938, 0.8302, 0.5765], ["N", 0.4982, 0.3333, 0.5753], ["N", 0.6663, 0.6651, 0.5789], ["N", 0.8236, 0.9925, 0.5776], ["N", 0.6673, 0.1646, 0.5787], ["N", 0.8335, 0.5006, 0.5774], ["N", 0.9959, 0.83, 0.5769], ["N", 0.9996, 0.3305, 0.5777], ["Ga", 0.1667, 0.6668, 0.5354], ["Ga", 0.3337, 1.0, 0.5357], ["Ga", 0.1669, 0.1671, 0.536], ["Ga", 0.3323, 0.4992, 0.5367], ["Ga", 0.4997, 0.833, 0.5359], ["Ga", 0.4998, 0.3337, 0.5353], ["Ga", 0.6675, 0.6669, 0.5373], ["Ga", 0.831, 0.9988, 0.5365], ["Ga", 0.6674, 0.1662, 0.5367], ["Ga", 0.8336, 0.5013, 0.5364], ["Ga", 0.9985, 0.8321, 0.5361], ["Ga", 0.0001, 0.3325, 0.5366], ["N", 0.0, 0.5, 0.5227], ["N", 0.1667, 0.8333, 0.5227], ["N", 0.0, 0.0, 0.5227], ["N", 0.1667, 0.3333, 0.5227], ["N", 0.3333, 0.6667, 0.5227], ["N", 0.3333, 0.1667, 0.5227], ["N", 0.5, 0.5, 0.5227], ["N", 0.6667, 0.8333, 0.5227], ["N", 0.5, 0.0, 0.5227], ["N", 0.6667, 0.3333, 0.5227], ["N", 0.8333, 0.6667, 0.5227], ["N", 0.8333, 0.1667, 0.5227], ["Ga", 0.0, 0.5, 0.4815], ["Ga", 0.1667, 0.8333, 0.4815], ["Ga", 0.0, 0.0, 0.4815], ["Ga", 0.1667, 0.3333, 0.4815], ["Ga", 0.3333, 0.6667, 0.4815], ["Ga", 0.3333, 0.1667, 0.4815], ["Ga", 0.5, 0.5, 0.4815], ["Ga", 0.6667, 0.8333, 0.4815], ["Ga", 0.5, 0.0, 0.4815], ["Ga", 0.6667, 0.3333, 0.4815], ["Ga", 0.8333, 0.6667, 0.4815], ["Ga", 0.8333, 0.1667, 0.4815], ["N", 0.1667, 0.6667, 0.468], ["N", 0.3333, 1.0, 0.468], ["N", 0.1667, 0.1667, 0.468], ["N", 0.3333, 0.5, 0.468], ["N", 0.5, 0.8333, 0.468], ["N", 0.5, 0.3333, 0.468], ["N", 0.6667, 0.6667, 0.468], ["N", 0.8333, 1.0, 0.468], ["N", 0.6667, 0.1667, 0.468], ["N", 0.8333, 0.5, 0.468], ["N", 0.0, 0.8333, 0.468], ["N", 1.0, 0.3333, 0.468], ["Ga", 0.1667, 0.6667, 0.4268], ["Ga", 0.3333, 1.0, 0.4268], ["Ga", 0.1667, 0.1667, 0.4268], ["Ga", 0.3333, 0.5, 0.4268], ["Ga", 0.5, 0.8333, 0.4268], ["Ga", 0.5, 0.3333, 0.4268], ["Ga", 0.6667, 0.6667, 0.4268], ["Ga", 0.8333, 1.0, 0.4268], ["Ga", 0.6667, 0.1667, 0.4268], ["Ga", 0.8333, 0.5, 0.4268], ["Ga", 0.0, 0.8333, 0.4268], ["Ga", 1.0, 0.3333, 0.4268], ["N", 0.0, 0.5, 0.4133], ["N", 0.1667, 0.8333, 0.4133], ["N", 0.0, 0.0, 0.4133], ["N", 0.1667, 0.3333, 0.4133], ["N", 0.3333, 0.6667, 0.4133], ["N", 0.3333, 0.1667, 0.4133], ["N", 0.5, 0.5, 0.4133], ["N", 0.6667, 0.8333, 0.4133], ["N", 0.5, 0.0, 0.4133], ["N", 0.6667, 0.3333, 0.4133], ["N", 0.8333, 0.6667, 0.4133], ["N", 0.8333, 0.1667, 0.4133], ["Ga", 0.0, 0.5, 0.3721], ["Ga", 0.1667, 0.8333, 0.3721], ["Ga", 0.0, 0.0, 0.3721], ["Ga", 0.1667, 0.3333, 0.3721], ["Ga", 0.3333, 0.6667, 0.3721], ["Ga", 0.3333, 0.1667, 0.3721], ["Ga", 0.5, 0.5, 0.3721], ["Ga", 0.6667, 0.8333, 0.3721], ["Ga", 0.5, 0.0, 0.3721], ["Ga", 0.6667, 0.3333, 0.3721], ["Ga", 0.8333, 0.6667, 0.3721], ["Ga", 0.8333, 0.1667, 0.3721], ["N", 0.1667, 0.6667, 0.3586], ["N", 0.3333, 1.0, 0.3586], ["N", 0.1667, 0.1667, 0.3586], ["N", 0.3333, 0.5, 0.3586], ["N", 0.5, 0.8333, 0.3586], ["N", 0.5, 0.3333, 0.3586], ["N", 0.6667, 0.6667, 0.3586], ["N", 0.8333, 1.0, 0.3586], ["N", 0.6667, 0.1667, 0.3586], ["N", 0.8333, 0.5, 0.3586], ["N", 0.0, 0.8333, 0.3586], ["N", 1.0, 0.3333, 0.3586], ["H", 0.3333, 1.0, 0.3371], ["H", 0.1667, 0.1667, 0.3371], ["H", 0.3333, 0.5, 0.3371], ["H", 0.5, 0.8333, 0.3371], ["H", 0.6667, 0.6667, 0.3371], ["H", 0.6667, 0.1667, 0.3371], ["H", 0.8333, 0.5, 0.3371], ["H", 0.0, 0.8333, 0.3371], ["H", 1.0, 0.3333, 0.3371], ["Ga", 0.004, 0.5056, 0.0021], ["Ga", 0.1712, 0.8351, 0.9994], ["Ga", 0.0076, 0.0048, 0.9981], ["Ga", 0.1721, 0.3368, 0.9969], ["Ga", 0.337, 0.6684, 0.0012], ["Ga", 0.3395, 0.1731, 0.9964], ["Ga", 0.5054, 0.5015, 0.0026], ["Ga", 0.6691, 0.8371, 0.0002], ["Ga", 0.4994, 0.0003, 0.0031], ["Ga", 0.6701, 0.3335, 0.0018], ["Ga", 0.8374, 0.67, 0.0006], ["Ga", 0.8305, 0.1644, 0.0027], ["N", 0.1709, 0.6705, 0.015], ["N", 0.3332, 0.0039, 0.0129], ["N", 0.1722, 0.1715, 0.012], ["N", 0.3366, 0.5005, 0.0132], ["N", 0.5029, 0.834, 0.0146], ["N", 0.5029, 0.3333, 0.0143], ["N", 0.6711, 0.673, 0.0139], ["N", 0.8392, 0.0009, 0.0134], ["N", 0.6668, 0.1679, 0.0154], ["N", 0.837, 0.5032, 0.0146], ["N", 0.0046, 0.8365, 0.0124], ["N", 0.002, 0.3339, 0.0123], ["Ga", 0.1675, 0.6679, 0.0552], ["Ga", 0.3324, 0.0011, 0.0542], ["Ga", 0.168, 0.1678, 0.0533], ["Ga", 0.3329, 0.4993, 0.0544], ["Ga", 0.5004, 0.8329, 0.0552], ["Ga", 0.4993, 0.3319, 0.0548], ["Ga", 0.6675, 0.668, 0.0549], ["Ga", 0.8347, 0.9994, 0.0545], ["Ga", 0.6666, 0.1673, 0.0558], ["Ga", 0.8338, 0.5006, 0.0551], ["Ga", 0.001, 0.8341, 0.054], ["Ga", 0.0013, 0.3336, 0.0542], ["N", 0.0, 0.5, 0.0682], ["N", 0.1667, 0.8333, 0.0682], ["N", 0.0, 0.0, 0.0682], ["N", 0.1667, 0.3333, 0.0682], ["N", 0.3333, 0.6667, 0.0682], ["N", 0.3333, 0.1667, 0.0682], ["N", 0.5, 0.5, 0.0682], ["N", 0.6667, 0.8333, 0.0682], ["N", 0.5, 0.0, 0.0682], ["N", 0.6667, 0.3333, 0.0682], ["N", 0.8333, 0.6667, 0.0682], ["N", 0.8333, 0.1667, 0.0682], ["Ga", 0.0, 0.5, 0.1094], ["Ga", 0.1667, 0.8333, 0.1094], ["Ga", 0.0, 0.0, 0.1094], ["Ga", 0.1667, 0.3333, 0.1094], ["Ga", 0.3333, 0.6667, 0.1094], ["Ga", 0.3333, 0.1667, 0.1094], ["Ga", 0.5, 0.5, 0.1094], ["Ga", 0.6667, 0.8333, 0.1094], ["Ga", 0.5, 0.0, 0.1094], ["Ga", 0.6667, 0.3333, 0.1094], ["Ga", 0.8333, 0.6667, 0.1094], ["Ga", 0.8333, 0.1667, 0.1094], ["N", 0.1667, 0.6667, 0.1229], ["N", 0.3333, 1.0, 0.1229], ["N", 0.1667, 0.1667, 0.1229], ["N", 0.3333, 0.5, 0.1229], ["N", 0.5, 0.8333, 0.1229], ["N", 0.5, 0.3333, 0.1229], ["N", 0.6667, 0.6667, 0.1229], ["N", 0.8333, 1.0, 0.1229], ["N", 0.6667, 0.1667, 0.1229], ["N", 0.8333, 0.5, 0.1229], ["N", 0.0, 0.8333, 0.1229], ["N", 1.0, 0.3333, 0.1229], ["Ga", 0.1667, 0.6667, 0.1641], ["Ga", 0.3333, 1.0, 0.1641], ["Ga", 0.1667, 0.1667, 0.1641], ["Ga", 0.3333, 0.5, 0.1641], ["Ga", 0.5, 0.8333, 0.1641], ["Ga", 0.5, 0.3333, 0.1641], ["Ga", 0.6667, 0.6667, 0.1641], ["Ga", 0.8333, 1.0, 0.1641], ["Ga", 0.6667, 0.1667, 0.1641], ["Ga", 0.8333, 0.5, 0.1641], ["Ga", 0.0, 0.8333, 0.1641], ["Ga", 1.0, 0.3333, 0.1641], ["N", 0.0, 0.5, 0.1776], ["N", 0.1667, 0.8333, 0.1776], ["N", 0.0, 0.0, 0.1776], ["N", 0.1667, 0.3333, 0.1776], ["N", 0.3333, 0.6667, 0.1776], ["N", 0.3333, 0.1667, 0.1776], ["N", 0.5, 0.5, 0.1776], ["N", 0.6667, 0.8333, 0.1776], ["N", 0.5, 0.0, 0.1776], ["N", 0.6667, 0.3333, 0.1776], ["N", 0.8333, 0.6667, 0.1776], ["N", 0.8333, 0.1667, 0.1776], ["Ga", 0.0, 0.5, 0.2188], ["Ga", 0.1667, 0.8333, 0.2188], ["Ga", 0.0, 0.0, 0.2188], ["Ga", 0.1667, 0.3333, 0.2188], ["Ga", 0.3333, 0.6667, 0.2188], ["Ga", 0.3333, 0.1667, 0.2188], ["Ga", 0.5, 0.5, 0.2188], ["Ga", 0.6667, 0.8333, 0.2188], ["Ga", 0.5, 0.0, 0.2188], ["Ga", 0.6667, 0.3333, 0.2188], ["Ga", 0.8333, 0.6667, 0.2188], ["Ga", 0.8333, 0.1667, 0.2188], ["N", 0.1667, 0.6667, 0.2323], ["N", 0.3333, 1.0, 0.2323], ["N", 0.1667, 0.1667, 0.2323], ["N", 0.3333, 0.5, 0.2323], ["N", 0.5, 0.8333, 0.2323], ["N", 0.5, 0.3333, 0.2323], ["N", 0.6667, 0.6667, 0.2323], ["N", 0.8333, 1.0, 0.2323], ["N", 0.6667, 0.1667, 0.2323], ["N", 0.8333, 0.5, 0.2323], ["N", 0.0, 0.8333, 0.2323], ["N", 1.0, 0.3333, 0.2323], ["H", 0.3333, 1.0, 0.2537], ["H", 0.1667, 0.1667, 0.2537], ["H", 0.3333, 0.5, 0.2537], ["H", 0.5, 0.8333, 0.2537], ["H", 0.6667, 0.6667, 0.2537], ["H", 0.6667, 0.1667, 0.2537], ["H", 0.8333, 0.5, 0.2537], ["H", 0.0, 0.8333, 0.2537], ["H", 1.0, 0.3333, 0.2537], ["O", 0.5164, 0.9985, 0.9647], ["O", 0.8093, 0.6446, 0.9621], ["O", 0.8691, 0.1579, 0.6303], ["Si", 0.3197, 0.4746, 0.7856], ["La", 0.9698, 0.3124, 0.9357], ["Si", 0.1583, 0.1889, 0.8781], ["O", 0.8494, 0.1352, 0.7741], ["O", 0.9081, 0.3925, 0.7102], ["Si", 0.218, 0.9876, 0.7135], ["O", 0.0792, 0.6757, 0.6716], ["O", 0.2605, 0.3581, 0.8764], ["O", 0.5763, 0.6767, 0.7204], ["La", 0.0615, 0.0875, 0.7677], ["La", 0.9626, 0.6609, 0.7417], ["O", 0.7509, 0.491, 0.8172], ["O", 0.5929, 0.9135, 0.7553], ["O", 0.6471, 0.3478, 0.627], ["Si", 0.7557, 0.0184, 0.749], ["O", 0.9955, 0.4025, 0.7595], ["O", 0.4565, 0.4487, 0.784], ["O", 0.2628, 0.0856, 0.7892], ["O", 0.4931, 0.617, 0.9052], ["O", 0.7556, 0.3048, 0.7857], ["O", 0.5139, 0.1856, 0.8908], ["La", 0.3977, 0.7555, 0.7255], ["O", 0.3679, 0.615, 0.7673], ["O", 0.7957, 0.6366, 0.8633], ["La", 0.3707, 0.4097, 0.926], ["La", 0.9948, 0.86, 0.664], ["La", 0.6291, 0.7092, 0.7725], ["O", 0.4743, 0.4555, 0.6283], ["O", 0.5816, 0.7852, 0.6288], ["O", 0.6337, 0.2348, 0.728], ["Si", 0.6783, 0.4934, 0.9529], ["O", 0.9812, 0.8891, 0.9084], ["O", 0.7896, 0.1448, 0.9642], ["La", 0.7671, 0.0681, 0.8746], ["Si", 0.1428, 0.6789, 0.6412], ["La", 0.2636, 0.2833, 0.6897], ["O", 0.7044, 0.2514, 0.8429], ["O", 0.725, 0.8471, 0.8773], ["O", 0.0269, 0.0024, 0.96], ["Si", 0.6545, 0.0035, 0.9504], ["Si", 0.4701, 0.8197, 0.6429], ["La", 0.3911, 0.0438, 0.9277], ["O", 0.714, 0.5774, 0.7486], ["O", 0.2736, 0.6497, 0.8689], ["O", 0.2425, 0.1285, 0.7305], ["O", 0.033, 0.5305, 0.9633], ["O", 0.3429, 0.9537, 0.7186], ["O", 0.4924, 0.3069, 0.6709], ["O", 0.1685, 0.6383, 0.9182], ["O", 0.4594, 0.837, 0.676], ["Si", 0.4941, 0.3268, 0.6376], ["Si", 0.0036, 0.1494, 0.6417], ["O", 0.5187, 0.2404, 0.8084], ["O", 0.0353, 0.6345, 0.8717], ["Si", 0.685, 0.3208, 0.8146], ["O", 0.715, 0.2256, 0.6773], ["O", 0.7563, 0.5937, 0.6954], ["O", 0.7877, 0.1144, 0.7208], ["O", 0.3035, 0.692, 0.6321], ["Si", 0.1538, 0.9236, 0.8], ["Si", 0.6901, 0.5724, 0.837], ["O", 0.5469, 0.4493, 0.8511], ["La", 0.7292, 0.3982, 0.8832], ["Si", 0.1874, 0.7067, 0.8866], ["Si", 0.7579, 0.2378, 0.7102], ["La", 0.8222, 0.4755, 0.6632], ["O", 0.1904, 0.8141, 0.9606], ["O", 0.3617, 0.1854, 0.9582], ["O", 0.6282, 0.0129, 0.9177], ["O", 0.0555, 0.8646, 0.7152], ["O", 0.9016, 0.3299, 0.8919], ["Si", 0.06, 0.4405, 0.7273], ["Si", 0.6299, 0.5636, 0.7181], ["O", 0.4867, 0.4102, 0.7192], ["O", 0.147, 0.2901, 0.6311], ["O", 0.6668, 0.8678, 0.9611], ["O", 0.8529, 0.6706, 0.6327], ["La", 0.0174, 0.8439, 0.86], ["O", 0.3156, 0.6617, 0.963], ["O", 0.2222, 0.1076, 0.8607], ["O", 0.1602, 0.8222, 0.6273], ["O", 0.6588, 0.495, 0.9195], ["O", 0.1019, 0.8189, 0.773], ["O", 0.9022, 0.0729, 0.9208], ["O", 0.1636, 0.1556, 0.9123], ["O", 0.0282, 0.529, 0.6274], ["La", 0.7208, 0.7564, 0.9189], ["O", 0.8329, 0.9265, 0.7503], ["O", 0.5381, 0.4982, 0.9643], ["O", 0.26, 0.8759, 0.8883], ["O", 0.4884, 0.9657, 0.6292], ["O", 0.1472, 0.3729, 0.7156], ["La", 0.4793, 0.2641, 0.7563], ["O", 0.3053, 0.4952, 0.8199], ["Si", 0.0171, 0.0261, 0.9269], ["La", 0.471, 0.0768, 0.6731], ["La", 0.3471, 0.2972, 0.8264], ["O", 0.6646, 0.6845, 0.8205], ["O", 0.3735, 0.1737, 0.6263], ["La", 0.4301, 0.0353, 0.8496], ["O", 0.1914, 0.3183, 0.7787], ["O", 0.1747, 0.3479, 0.9581], ["O", 0.0247, 0.1203, 0.6739], ["O", 0.6893, 0.3602, 0.9632], ["O", 0.2353, 0.0389, 0.6803], ["O", 0.5482, 0.9261, 0.8513], ["O", 0.0174, 0.9356, 0.8102], ["La", 0.4993, 0.6951, 0.8585], ["La", 0.0895, 0.4273, 0.8533], ["O", 0.0139, 0.161, 0.8643], ["Si", 0.1798, 0.666, 0.9517], ["Si", 0.899, 0.2961, 0.784], ["O", 0.1437, 0.6094, 0.7271], ["O", 0.2109, 0.8776, 0.8267], ["O", 0.9725, 0.3317, 0.8137], ["O", 0.9953, 0.0072, 0.6268]]}, "definitions": "The barrier for holes is the channel's valence edge less the insulator's, and that for electrons is the insulator's conduction edge less the channel's. By our own rule, the glass's valence edge passes over one filled level for every 20 anions, which in oxides usually puts it 0.2 to 0.7 eV under the highest, and with nitrogen can put it further. Its conduction edge passes over up to as many empty levels that are spread over fewer than ten atoms.", "run_times": ["r²SCAN and HSE06 on the channel's crystal (4 atoms): 11 s on 16 vCPUs (Intel Xeon).", "melt, quench and vibrations of the glass with PET-MAD, 6 runs (99 atoms): 2,179 to 2,580 s each on 4 vCPUs (AMD EPYC).", "r²SCAN relaxation of the glass in the DFT code, 6 runs (99 atoms): 121 to 336 s each on 16 vCPUs (AMD EPYC, Intel Xeon).", "levels of the glass in the DFT code, once with HSE06 and twice with dielectric-dependent PBE0, 6 runs (99 atoms): 197 to 767 s each on 16 vCPUs (AMD EPYC, Intel Xeon).", "melt and quench of the insulator on the channel with PET-MAD, 10 runs (287 atoms): 859 to 2,000 s each on 16 vCPUs (AMD EPYC, Intel Xeon).", "r²SCAN relaxation of the stack in the DFT code, 10 runs (377 atoms): 502 to 1,003 s each on 16 vCPUs (AMD EPYC, Intel Xeon)."]}